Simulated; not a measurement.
{"formula": "CaMnTi2O6", "space_group": "P4_2mc", "property": "band gap", "method": {"name": "HSE06, without phonons or spin–orbit coupling", "program": "dft", "known_error": "In our tests on 44 magnetic insulators of 3d metals, HSE06 missed the measured gap, mostly an edge of absorption, by 0.7 eV on average, and was usually too wide."}, "notes": ["Excitations within a partly filled d shell can absorb light far below this gap.", "The remaining notes are on the crystal's structure and ground state.", "The measured crystal that matches it was made under high pressure, and may be only metastable at normal pressure.", "r²SCAN+U can choose the wrong magnetic order, or give one to a crystal that really has none."], "structure": {"cell": {"a": 7.526, "c": 7.628}, "sites": [["Ca", "2a", 0, 0, 0], ["Ca", "2b", 0.5, 0.5, 0.0525], ["Mn", "2c", 0, 0.5, 0.0225], ["Mn", "2c", 0, 0.5, 0.5809], ["Ti", "8f", 0.245, 0.2574, 0.285], ["O", "4d", 0.1943, 0, 0.7371], ["O", "4d", 0.2977, 0, 0.3314], ["O", "4e", 0.2093, 0.5, 0.2023], ["O", "4e", 0.3052, 0.5, 0.8063], ["O", "8f", 0.1975, 0.3026, 0.5208]], "relaxed_in": "r²SCAN+U (U = 1.7 eV on Mn and 1.4 eV on Ti)", "starting_structure": "a measured one from the Crystallography Open Database"}, "values": {"band_gap_eV": 2.56, "gap_type": "indirect", "valence_top_at": "A", "conduction_bottom_at": "Γ", "least_direct_gap_eV": 2.83, "least_direct_gap_at": "Γ", "sizes_of_the_largest_moments_within_atomic_spheres_μB": {"Mn": 4.22}}, "ground_state": {"method": "r²SCAN+U", "program": "dft", "energy_above_hull_meV_per_atom": 14, "band_gap_eV": 1.73, "magnetic_order": "antiferromagnetic"}, "run_times": {"this_property": ["HSE06 single point with band energies (40 atoms, 3×3×3 k-mesh, bands at 5 k-points, spin-polarised): 1.8 min on 32 vCPUs (AMD EPYC)."]}}